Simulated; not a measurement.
{"property": "adsorption energy beyond DFT", "adsorbate": "SiCl4", "adsorbate_name": "silicon tetrachloride", "adsorbate_formula": "Cl4Si", "surface": "bare α-Al₂O₃(0001)", "series": ["Adsorption of the chlorosilanes on bare α-Al₂O₃(0001), changing the number of Cl", "Adsorption of the methylchlorosilanes on bare α-Al₂O₃(0001), changing the number of Cl", "Adsorption of the compounds SiX4 on bare α-Al₂O₃(0001), changing the ligands", "Adsorption of the compounds MCl4 on bare α-Al₂O₃(0001), changing the central atom M", "Adsorption of SiCl4 on bare oxides, changing the oxide", "Adsorption of SiCl4 on bare Al₂O₃, changing its form and face", "Adsorption of SiCl4 on α-Al₂O₃(0001), changing how the surface is ended"], "definition": "The energy of the slab with one adsorbate, less those of the relaxed clean slab and the free adsorbate, so that a negative one means binding. It has no zero-point, thermal or spin–orbit term.", "slab": "The slab was cut from the bulk crystal, with 4 Al–O₃–Al layers, of which the lowest is held. Its back is bare and relaxed. Its cell has 56 Al and 84 O, and one adsorbate on one side, which is 0.73 per nm².", "structures": "A value beyond DFT is from single points on r²SCAN+rVV10's lattice and structures, and not at its own minimum. The structure with the adsorbate is the lowest found in which it stays whole, from poses that learned potentials proposed. 1 of its Cl is bonded to 1 Al of the surface.", "methods": {"RPA": "Exact exchange and the RPA's correlation on PBEsol's orbitals, with PAW, cutoffs of 570 eV for the orbitals and 200 eV for the response, and the DFT code's own corrections for that cutoff and for the mesh. It takes the whole slab, without spin, in a cell 24 Å high, with the Γ point, and the free adsorbate in a box. rSE adds renormalised single excitations.", "the functionals": "Plane-wave PAW DFT, with a dipole correction and Gaussian smearing of 0.01 eV, extrapolated to none. r²SCAN+rVV10 relaxed the slabs at a cutoff of 570 eV with the Γ point. rev-vdW-DF2, RPBE-D3, HSE06-D3 and ωB97M-V are self-consistent single points on those structures, at 510 eV (570 for ωB97M-V). D3 is the dftd3 library's, with zero damping for RPBE and Becke–Johnson damping for HSE06. The free adsorbate is in a box, at Γ. The DFT code's cutoffs are the middle of a smooth edge, and its single points have its search for lower electronic states. The slab's runs have no spin, and that with the adsorbate was tested for a magnetic state."}, "known_errors": {"beyond DFT": "This sort of face and adsorbate is unchecked against measurements. Against 25 measured energies of small molecules on bare MgO, TiO₂ and ZnO, RPA+rSE erred by 0.15 eV (24%) on average, nearly all by binding too strongly, which met our marks; RPA erred by 0.09 eV (15%) on average, which met our marks; r²SCAN+rVV10 erred by 0.12 eV (20%) in the same cases. In 76 adsorptions on covalent faces, mostly weak ones (with a median of 0.4 eV), correcting a cluster to CCSD(T) moved RPA+rSE by 0.03 eV (6%) on average, and the RPA alone lay 0.09 eV (17%) from the result. In tests of convergence alone, a finer mesh or a higher response cutoff moved the RPA by 0.01 eV (1%) on average.", "the functionals": "Against 25 measured energies of small molecules on bare MgO, TiO₂ and ZnO, r²SCAN+rVV10 passed our check. It missed them by 0.12 eV on average (20% of their mean), always binding too strongly, and changes between like cases by 0.08 eV (23%). The other methods' errors in the energies were 9% in rev-vdW-DF2, 17% in RPBE-D3, 24% in HSE06-D3 and 19% in ωB97M-V. None of those adsorbates had Cl or Si, so this case counts as unchecked. In 76 adsorptions of molecules on silicon and, less often, its oxide and nitride, mostly weak ones, the mean differences from our values corrected to CCSD(T) were 8% (0.05 eV) for r²SCAN+rVV10, 10% for rev-vdW-DF2, 12% for ωB97M-V, 15% for RPBE-D3 and 17% for HSE06-D3. In 70 random cases, two searches that were at least as thorough as this one differed by over 0.05 eV in five (by up to 1.2 eV, or about 50%), and in a sixth only one of them found a minimum with the molecule whole. So a lower structure is missed in a few per cent or more. In 25 cases, 1.3 to 2 times the area moved the energy by 0.02 eV on average (1%), and 0.19 at most. In 27 cases on nine crystalline faces, a slab half as thick again moved it by 0.01 eV on average (1%) and 0.08 at most, but on rutile TiO₂(110) the thickness moved it by up to 0.3 eV (12%)."}, "notes": ["In r²SCAN+rVV10 the search also met a lower product of a reaction, so the whole adsorbate is at best metastable."], "adsorption_energy_eV": {"RPA+rSE": -0.66, "RPA": -0.49, "r²SCAN+rVV10": -0.71, "rev-vdW-DF2": -0.61, "RPBE-D3": -0.64, "HSE06-D3": -0.9, "ωB97M-V": -0.74}, "agreement": "All the methods agree on the sign.", "parts_of_RPA+rSE_eV": {"without_correlation": 0.37, "RPA_correlation": -0.86, "single_excitations": -0.17}, "structure": {"about": "In Å, from the slab's nearest atom, with z along the outward normal.", "cell_ang": [[12.576, 0.0, 0.0], [-6.288, 10.891, 0.0], [0.0, 0.0, 28.0]], "adsorbate": ["Si -1.70 0.54 3.28", "Cl -3.13 -0.74 2.72", "Cl -1.41 0.48 5.27", "Cl 0.12 -0.06 2.47", "Cl -2.12 2.41 2.67"], "nearest_atoms_of_the_slab": ["Al 0.00 0.00 0.00", "O 1.56 -0.58 -0.35", "O -3.87 -1.45 -0.35", "O -2.20 3.59 -0.35", "O -1.29 -1.05 -0.35", "O -0.28 1.64 -0.35", "O -2.91 0.96 -0.33", "Al -3.59 -3.12 -0.25", "Al -4.49 1.56 -0.24", "Al -0.90 4.67 -0.25"]}, "run_times": ["the RPA on PBEsol's orbitals, in the DFT code, 2 runs (140 to 145 atoms): 72 to 77 s each on one H100.", "the RPA on PBEsol's orbitals, for the free adsorbate, in the DFT code (5 atoms): 21 s on one H100."]}